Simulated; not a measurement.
{"formula": "AuSeCl7", "space_group": "P2_1/c", "property": "Mössbauer parameters", "of": {"nucleus": "197Au"}, "method": {"name": "r²SCAN+rVV10", "program": "dft", "known_error": "Those of linear gold(I) were 11 to 38% too small, and those of square-planar gold(III) up to 1.9 mm/s off, most of all where the measured one is near zero."}, "notes": ["Spin–orbit coupling is left out, which can move the gradients at and beside Au. In our tests it moved some heavy elements' by next to nothing, and Bi's in Bi₂Se₃ by over half.", "Where the asymmetry is near 1, the signs and Vzz's axis say little."], "caution": "The crystal's structure or ground state is in some doubt; see the notes after the results.", "structure": {"cell": {"a": 8.317, "b": 9.969, "c": 12.173, "beta": 108.53}, "sites": [["Au", "4e", 0.2225, 0.0799, 0.0538], ["Se", "4e", 0.243, 0.7053, 0.9971], ["Cl", "4e", 0.0634, 0.248, 0.4465], ["Cl", "4e", 0.1069, 0.5887, 0.8458], ["Cl", "4e", 0.18, 0.5402, 0.3831], ["Cl", "4e", 0.2701, 0.2014, 0.2198], ["Cl", "4e", 0.2849, 0.552, 0.1303], ["Cl", "4e", 0.3854, 0.5905, 0.6605], ["Cl", "4e", 0.4901, 0.692, 0.9705]], "relaxed_in": "r²SCAN+rVV10", "starting_structure": "a measured one from the Crystallography Open Database"}, "values": {"sites": {"Au": {"isomer_shift_mm_per_s": null, "quadrupole_splitting_mm_per_s": -0.29, "Vzz_1e21_V_per_m2": -2.4, "asymmetry": 0.9, "Vzz_axis": "towards a neighbouring Cl"}}}, "ground_state": {"method": "r²SCAN+rVV10", "program": "dft", "energy_above_hull_meV_per_atom": 0, "magnetic_order": "none"}, "notes_on_the_results": {"notes": ["The parameters are for atoms at rest. Velocities are for the γ ray of 77.3 keV. The splitting has the sign of eQVzz, for the ground level's tabulated quadrupole moment Q of +547 mb (Stone, IAEA, INDC(NDS)-0833, 2021).", "At Au the isomer shift comes out as +0.66 mm/s.", "By Löwdin's projections in the DFT code, Au's d orbitals hold 9.23 electrons, and dxy + dx²−y² − (dxz + dyz)/2 − dz² is +0.29, with z along the axis of Vzz. These counts move charge from anions to cations, so they compare only between sites with like neighbours, and to about 0.03 electron. A positive imbalance makes Vzz more positive, but uneven p orbitals, which aren't counted, often outweigh it.", "The isomer shift is against a source in Pt, from the density at the nucleus by a straight line that is fitted to the measured shifts of 12 sites. It misses those by nearly a fifth of their range, so the shift isn't given as a value.", "The remaining notes are on the crystal's structure and ground state.", "Learned potentials relaxed some other structures of this formula and put them higher, and DFT didn't calculate them, so one may still be lower.", "In our tests on crystals of molecules, so narrow a gap in r²SCAN+rVV10 was typically 25 to 40% narrower than HSE06's."]}, "run_times": {"this_property": ["r²SCAN+rVV10 single point with electric field gradients (36 atoms, 54 k-points): 2.0 min on 4 vCPUs (Intel Xeon).", "r²SCAN+rVV10 single point (36 atoms, 54 k-points): 60 s on 16 vCPUs (Intel Xeon).", "Together these used 24 vCPU-minutes."]}}